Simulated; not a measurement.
{"material": "Pm-3m Na₃OCl(100) on Ia-3 AgSbF₆(100)", "family": "junctions of semiconductors and insulators", "design": {"substrate": "AgSbF6", "film": "Na3OCl", "fit": 1}, "method": "One abrupt interface between two stoichiometric slabs in vacuum, at 0 K, with the film strained to the substrate. Indices are on the axes of each space group's standard setting. Each crystal was relaxed beforehand in r²SCAN+rVV10 in VASP. The learned potential PET-MAD ranked its faces and endings, and with D3 chose the arrangement, and but for magnetic metals and some other magnets set the film's thinning and inner displacements and each slab's far face, which DFT holds as they are. r²SCAN+rVV10 in our DFT code (PAW, 480 eV, dipole correction) relaxed up to 6 Å on each side of the interface, and the same atoms of each slab alone, for up to three pairs of endings. The values are those of the pair with the highest work of separation less the cost of its two cuts, which is the potential's less what the bare slabs gain in DFT. Band edges are those of the unstrained bulk crystals in HSE06, plus any spin–orbit shift from r²SCAN in VASP, lined up by the atoms' potentials in each slab's middle, and followed to the interface along any field there.", "check_against_measurements": {"summary": "The valence offsets were compared with published measurements on 103 pairs, whatever face was measured, and the conduction offsets on 40, many of them derived from measured gaps. They were 0.91 and 0.93 eV off (root mean square). Half of the valence offsets were within 0.38 eV, but 19 missed by over 1 eV, and the worst by 3.9 eV. Sorted afterwards, those with a face that is said to be made neutral by a partly filled plane, or with a warning of a field, did no better than predicting no change, and those with a gap of over 6 eV were about 1.2 eV off. The work and the dipole are unchecked. About a fifth of the library was added after this comparison: most of its magnets, ordered alloys and semimetals, every crystal of over 24 atoms, and those with Pr, Nd or a noble gas.", "properties": {"valence offset": {"bar": "missed, with a mean error in a change of 0.92 eV, against a bar of 0.35 and 1.76 for predicting no change", "least_change_taken_as_resolved": "0.95 eV"}, "conduction offset": {"bar": "missed, with a mean error in a change of 0.70 eV, against a bar of 0.35 and 1.42 for predicting no change", "least_change_taken_as_resolved": "0.95 eV"}}}, "warnings": ["Only those faces of AgSbF₆ that have small cells were tried, so it may have one of lower energy.", "Nothing tests how far the two crystals would react in time, or whether this interface could be grown. Other faces, endings or oxygen contents can give very different values."], "caution": "Some of these results are doubtful; see the notes after them.", "substrate": {"formula": "AgSbF6", "space_group": "Ia-3", "lattice_lengths_A": [9.587, 9.587, 9.587], "face": "(100)", "cells_in_the_ending": 1, "outer_planes_before_relaxing": "Ag₂, F₄ at 1.0 Å, F₄ at 1.3 Å, F₄ at 1.8 Å (the cut goes through a plane of Ag₄, and leaves it partly filled, with Ag₂)", "on_the_relaxed_bare_face": "each element's outermost atom lies at a depth of 0.0 Å for Ag, 0.0 Å for F and 1.4 Å for Sb", "hse06_gap_eV": 3.34, "r2scan_rvv10_gap_without_spin_orbit_coupling_eV": 2.0, "spin_orbit_coupling_included": true, "bare_ionisation_energy_eV": 8.31, "bare_electron_affinity_eV": 4.98}, "film": {"formula": "Na3OCl", "space_group": "Pm-3m", "lattice_lengths_A": [4.433, 4.433, 4.433], "face": "(100)", "cells_in_the_ending": 1, "outer_planes_before_relaxing": "Na₂O, NaCl at 2.2 Å", "on_the_relaxed_bare_face": "each element's outermost atom lies at a depth of 0.0 Å for Na, 0.5 Å for O and 2.7 Å for Cl", "note": "The lattice lengths are the unstrained crystal's, and the bare levels the strained film's.", "hse06_gap_eV": 3.66, "r2scan_rvv10_gap_without_spin_orbit_coupling_eV": 2.75, "spin_orbit_coupling_included": false, "bare_ionisation_energy_eV": 4.77, "bare_electron_affinity_eV": 1.1}, "fit": "5 cells of Na₃OCl(100) on 1 of AgSbF₆(100), with [02-1] along [001], in 91.9 Å² and 253 atoms; the film is strained by −3.3% and −3.3% in the plane and +1.5% along its normal", "values": {"valence_offset_eV": 2.47, "conduction_offset_eV": 2.8, "work_of_separation_J_per_m2": 1.02, "shortest_distance_across_A": 2.04, "interface_dipole_eV": -1.07, "alignment": "staggered (type II), with the lower conduction edge in AgSbF₆ and the higher valence edge in Na₃OCl"}, "standard_errors": {"valence_offset_eV": 0.2, "conduction_offset_eV": 0.2, "interface_dipole_eV": 0.2}, "definitions": {"valence_offset_eV": "The film's valence edge less the substrate's.", "conduction_offset_eV": "The film's conduction edge less the substrate's.", "work_of_separation_J_per_m2": "The energy to part the interface into two relaxed slabs, with the film still strained.", "shortest_distance_across_A": "The shortest distance between an atom of the substrate and one of the film.", "interface_dipole_eV": "How far joining raises the film's levels against the substrate's, from where a common vacuum level puts them.", "standard_errors": "Rough allowances for tied endings, a field in a slab, charge in r²SCAN's bands or a semimetal's gap on the k-mesh. They aren't statistical, and leave out the method's own error."}, "search": ["the learned potential PET-MAD, with D3's dispersion, relaxed 32 placings of 2 pairs of endings, and has a work of separation of 1.33 J/m² for this one", "AgSbF₆ ends, before relaxing and in one cell of its face, in Ag₂, F₄ at 1.0 Å, F₄ at 1.3 Å, F₄ at 1.8 Å (the cut goes through a plane of Ag₄, and leaves it partly filled, with Ag₂)", "Na₃OCl ends, before relaxing and in one cell of its face, in Na₂O, NaCl at 2.2 Å"], "other_endings": ["in the same DFT with Na₃OCl ending in NaCl, Na₂O at 2.2 Å, which ranks 0.51 J/m² behind: valence offset +2.77 eV, conduction offset +3.10 eV, dipole −1.06 eV and work of separation 0.52 J/m², with a bare ionisation energy of 4.48 eV for Na₃OCl and Na–F nearest across (its joined cell's furthest atom, of Ag, moved 0.93 Å; less sure, for a field in a slab and charge in r²SCAN's own bands)"], "bonding": "shortest distance across 2.04 Å (O–Ag, the film's atom first); contacts within 1.17 times their covalent radii and 0.7 Å of both atoms' shortest: O–Ag 2.2 per nm² at 2.04 Å, Na–F 7.6 per nm² at 2.30–2.47 Å", "structure": {"cell_A": [[9.587, 0.0, 0.0], [0.0, 9.587, 0.0], [0.0, 0.0, 53.76]], "symbols": "Ag Ag F F F F F F F F F F F F Sb Sb Sb Sb F F F F F F F F F F F F Ag Ag Ag Ag F F F F F F F F F F F F Sb Sb Sb Sb F F F F F F F F F F F F Ag Ag Ag Ag F F F F F F F F F F F F Sb Sb Sb Sb F F F F F F F F F F F F Ag Ag Ag Ag F F F F F F F F F F F F Sb Sb Sb Sb F F F F F F F F F F F F Ag Ag Na Cl Na Na O Na Cl Na Na O Na Cl Na Na O Na Cl Na Na O Na Cl Na Na O Na Cl Na Na O Na Cl Na Na O Na Cl Na Na O Na Cl Na Na O Na Cl Na Na O Na Cl Na Na O Na Cl Na Na O Na Cl Na Na O Na Cl Na Na O Na Cl Na Na O Na Cl Na Na O Na Cl Na Na O Na Cl Na Na O Na Cl Na Na O Na Cl Na Na O Na Cl Na Na O Na Cl Na Na O Na Cl Na Na O Na Cl Na Na O Na Cl Na Na O", "substrate_atoms": 128, "positions_from_the_learned_potential_A": [[7.29, 6.81, 6.94], [7.08, 2.76, 6.91], [8.57, 4.52, 6.88], [3.6, 0.52, 6.95], [5.8, 5.05, 6.86], [1.2, 9.05, 6.96], [0.63, 6.43, 7.35], [9.16, 1.59, 7.18], [5.22, 7.99, 7.16], [4.16, 3.14, 7.36], [1.48, 3.79, 7.69], [3.31, 5.79, 7.69], [8.22, 8.74, 7.58], [6.16, 0.84, 7.58], [0.16, 4.93, 8.37], [4.63, 4.65, 8.36], [0.11, 0.15, 8.3], [4.69, 9.43, 8.3], [8.26, 5.94, 9.07], [6.13, 3.64, 9.05], [1.5, 1.18, 9.07], [3.3, 8.4, 9.07], [9.0, 3.46, 9.34], [0.47, 8.28, 9.48], [4.33, 1.3, 9.48], [5.38, 6.12, 9.33], [1.2, 5.43, 9.88], [5.91, 8.8, 9.63], [3.61, 4.16, 9.88], [8.48, 0.79, 9.64], [2.61, 2.21, 10.93], [2.18, 7.37, 10.93], [7.02, 7.06, 10.88], [7.35, 2.51, 10.88], [3.7, 9.0, 11.78], [8.49, 5.38, 11.78], [1.09, 0.59, 11.78], [5.89, 4.21, 11.78], [5.38, 1.44, 12.13], [4.21, 6.24, 12.13], [0.59, 3.35, 12.13], [9.0, 8.15, 12.13], [6.24, 8.49, 12.64], [8.15, 1.09, 12.64], [3.35, 3.7, 12.64], [1.44, 5.89, 12.64], [4.79, 0.0, 13.23], [0.0, 0.0, 13.23], [4.79, 4.79, 13.23], [0.0, 4.79, 13.23], [3.35, 1.09, 13.81], [1.44, 8.49, 13.81], [6.24, 5.89, 13.81], [8.15, 3.7, 13.81], [4.21, 8.15, 14.32], [5.38, 3.35, 14.32], [9.0, 6.24, 14.32], [0.59, 1.44, 14.32], [5.89, 0.59, 14.67], [1.09, 4.21, 14.67], [8.49, 9.0, 14.67], [3.7, 5.38, 14.67], [7.19, 7.19, 15.62], [7.19, 2.4, 15.62], [2.4, 2.4, 15.62], [2.4, 7.19, 15.62], [8.49, 4.21, 16.58], [3.7, 0.59, 16.58], [5.89, 5.38, 16.58], [1.09, 9.0, 16.58], [0.59, 6.24, 16.93], [9.0, 1.44, 16.93], [5.38, 8.15, 16.93], [4.21, 3.35, 16.93], [1.44, 3.7, 17.43], [3.35, 5.89, 17.43], [8.15, 8.49, 17.43], [6.24, 1.09, 17.43], [0.0, 4.79, 18.02], [4.79, 4.79, 18.02], [0.0, 0.0, 18.02], [4.79, 0.0, 18.02], [8.15, 5.89, 18.61], [6.24, 3.7, 18.61], [1.44, 1.09, 18.61], [3.35, 8.49, 18.61], [9.0, 3.35, 19.11], [0.59, 8.15, 19.11], [4.21, 1.44, 19.11], [5.38, 6.24, 19.11], [1.09, 5.38, 19.46], [5.89, 9.0, 19.46], [3.7, 4.21, 19.46], [8.49, 0.59, 19.46], [2.29, 2.56, 20.28], [2.53, 7.01, 20.28], [7.32, 7.31, 20.24], [7.12, 2.34, 20.27], [3.78, 8.81, 21.24], [8.6, 5.5, 21.5], [0.93, 0.88, 21.29], [5.95, 4.18, 21.64], [5.39, 1.38, 21.55], [4.19, 6.22, 21.97], [0.72, 3.45, 22.02], [8.94, 8.31, 21.67], [6.33, 8.47, 22.24], [8.04, 1.26, 22.35], [3.44, 3.77, 22.68], [1.51, 5.92, 22.65], [4.82, 9.53, 22.64], [9.54, 0.17, 22.74], [4.93, 4.87, 23.08], [9.56, 4.87, 23.01], [3.29, 1.07, 23.02], [1.51, 8.65, 23.03], [6.31, 6.05, 23.59], [8.12, 3.75, 23.53], [4.18, 8.25, 23.88], [5.57, 3.53, 24.28], [8.91, 6.29, 24.1], [0.68, 1.44, 23.96], [5.74, 0.79, 24.09], [0.78, 4.25, 24.7], [8.65, 8.98, 24.25], [4.01, 5.52, 24.69], [3.26, 2.17, 24.86], [1.63, 7.7, 24.93], [1.25, 6.91, 46.9], [2.21, 0.2, 46.82], [3.17, 7.87, 44.68], [0.28, 8.82, 44.67], [1.25, 6.91, 44.69], [1.24, 6.9, 42.44], [2.21, 0.2, 42.44], [3.17, 7.87, 40.2], [0.29, 8.83, 40.2], [1.25, 6.91, 40.2], [1.25, 6.91, 37.95], [2.21, 0.2, 37.95], [3.17, 7.87, 35.7], [0.29, 8.83, 35.7], [1.25, 6.91, 35.7], [1.25, 6.91, 33.45], [2.21, 0.2, 33.45], [3.17, 7.87, 31.2], [0.29, 8.83, 31.2], [1.25, 6.91, 31.2], [1.18, 6.76, 28.99], [2.18, 0.18, 29.02], [3.35, 7.83, 27.22], [0.1, 8.99, 27.05], [1.32, 6.96, 26.79], [3.17, 3.07, 46.9], [4.12, 5.95, 46.82], [5.09, 4.03, 44.68], [2.2, 4.99, 44.67], [3.17, 3.07, 44.69], [3.16, 3.07, 42.44], [4.13, 5.96, 42.44], [5.08, 4.03, 40.2], [2.21, 4.99, 40.2], [3.17, 3.08, 40.2], [3.17, 3.08, 37.95], [4.13, 5.95, 37.95], [5.08, 4.03, 35.7], [2.21, 4.99, 35.7], [3.17, 3.08, 35.7], [3.17, 3.08, 33.45], [4.13, 5.95, 33.45], [5.08, 4.03, 31.2], [2.21, 4.99, 31.2], [3.17, 3.08, 31.2], [3.0, 3.12, 28.95], [4.03, 5.84, 29.06], [5.04, 4.11, 26.63], [2.32, 5.02, 26.15], [3.09, 2.97, 26.72], [7.0, 4.99, 46.9], [7.96, 7.87, 46.82], [8.92, 5.95, 44.68], [6.03, 6.9, 44.67], [7.0, 4.99, 44.69], [7.0, 4.99, 42.44], [7.96, 7.87, 42.44], [8.92, 5.95, 40.2], [6.04, 6.91, 40.2], [7.0, 4.99, 40.2], [7.0, 4.99, 37.95], [7.96, 7.87, 37.95], [8.92, 5.95, 35.7], [6.04, 6.91, 35.7], [7.0, 4.99, 35.7], [7.0, 4.99, 33.45], [7.96, 7.87, 33.45], [8.92, 5.95, 31.2], [6.04, 6.91, 31.2], [7.0, 4.99, 31.2], [7.05, 5.01, 28.86], [8.15, 7.83, 29.2], [8.94, 5.89, 26.37], [5.97, 6.87, 25.76], [6.98, 5.04, 26.67], [8.92, 1.16, 46.9], [0.29, 4.03, 46.82], [1.25, 2.12, 44.68], [7.95, 3.07, 44.67], [8.92, 1.16, 44.69], [8.91, 1.15, 42.44], [0.29, 4.04, 42.44], [1.25, 2.12, 40.2], [7.96, 3.08, 40.2], [8.92, 1.16, 40.2], [8.92, 1.16, 37.95], [0.29, 4.03, 37.95], [1.25, 2.12, 35.7], [7.96, 3.08, 35.7], [8.92, 1.16, 35.7], [8.92, 1.16, 33.45], [0.29, 4.03, 33.45], [1.25, 2.12, 31.2], [7.96, 3.08, 31.2], [8.92, 1.16, 31.2], [8.62, 1.46, 28.89], [0.33, 4.08, 29.13], [0.88, 2.32, 26.28], [7.63, 3.12, 25.69], [8.61, 1.32, 26.72], [5.08, 8.83, 46.9], [6.04, 2.12, 46.82], [7.0, 0.2, 44.68], [4.11, 1.15, 44.67], [5.09, 8.83, 44.69], [5.08, 8.82, 42.44], [6.04, 2.12, 42.44], [7.0, 0.2, 40.2], [4.13, 1.16, 40.2], [5.08, 8.83, 40.2], [5.08, 8.83, 37.95], [6.04, 2.12, 37.95], [7.0, 0.2, 35.7], [4.13, 1.16, 35.7], [5.08, 8.83, 35.7], [5.08, 8.83, 33.45], [6.04, 2.12, 33.45], [7.0, 0.2, 31.2], [4.13, 1.16, 31.2], [5.08, 8.83, 31.2], [5.6, 8.68, 28.96], [5.89, 2.16, 29.21], [6.98, 0.14, 25.83], [4.26, 1.03, 27.22], [5.27, 8.72, 26.83]], "relaxed_positions_A": [[7.29, 6.81, 6.94], [7.08, 2.76, 6.91], [8.57, 4.52, 6.88], [3.6, 0.52, 6.95], [5.8, 5.05, 6.86], [1.2, 9.05, 6.96], [0.63, 6.43, 7.35], [9.16, 1.59, 7.18], [5.22, 7.99, 7.16], [4.16, 3.14, 7.36], [1.48, 3.79, 7.69], [3.31, 5.79, 7.69], [8.22, 8.74, 7.58], [6.16, 0.84, 7.58], [0.16, 4.93, 8.37], [4.63, 4.65, 8.36], [0.11, 0.15, 8.3], [4.69, 9.43, 8.3], [8.26, 5.94, 9.07], [6.13, 3.64, 9.05], [1.5, 1.18, 9.07], [3.3, 8.4, 9.07], [9.0, 3.46, 9.34], [0.47, 8.28, 9.48], [4.33, 1.3, 9.48], [5.38, 6.12, 9.33], [1.2, 5.43, 9.88], [5.91, 8.8, 9.63], [3.61, 4.16, 9.88], [8.48, 0.79, 9.64], [2.61, 2.21, 10.93], [2.18, 7.37, 10.93], [7.02, 7.06, 10.88], [7.35, 2.51, 10.88], [3.7, 9.0, 11.78], [8.49, 5.38, 11.78], [1.09, 0.59, 11.78], [5.89, 4.21, 11.78], [5.38, 1.44, 12.13], [4.21, 6.24, 12.13], [0.59, 3.35, 12.13], [9.0, 8.15, 12.13], [6.24, 8.49, 12.64], [8.15, 1.09, 12.64], [3.35, 3.7, 12.64], [1.44, 5.89, 12.64], [4.79, 0.0, 13.23], [0.0, 0.0, 13.23], [4.79, 4.79, 13.23], [0.0, 4.79, 13.23], [3.35, 1.09, 13.81], [1.44, 8.49, 13.81], [6.24, 5.89, 13.81], [8.15, 3.7, 13.81], [4.21, 8.15, 14.32], [5.38, 3.35, 14.32], [9.0, 6.24, 14.32], [0.59, 1.44, 14.32], [5.89, 0.59, 14.67], [1.09, 4.21, 14.67], [8.49, 9.0, 14.67], [3.7, 5.38, 14.67], [7.19, 7.19, 15.62], [7.19, 2.4, 15.62], [2.4, 2.4, 15.62], [2.4, 7.19, 15.62], [8.49, 4.21, 16.58], [3.7, 0.59, 16.58], [5.89, 5.38, 16.58], [1.09, 9.0, 16.58], [0.59, 6.24, 16.93], [9.0, 1.44, 16.93], [5.38, 8.15, 16.93], [4.21, 3.35, 16.93], [1.44, 3.7, 17.43], [3.35, 5.89, 17.43], [8.15, 8.49, 17.43], [6.24, 1.09, 17.43], [0.0, 4.79, 18.02], [4.79, 4.79, 18.02], [0.0, 0.0, 18.02], [4.79, 0.0, 18.02], [8.15, 5.89, 18.61], [6.24, 3.7, 18.61], [1.44, 1.09, 18.61], [3.35, 8.49, 18.61], [9.0, 3.35, 19.11], [0.59, 8.15, 19.11], [4.21, 1.44, 19.11], [5.38, 6.24, 19.11], [1.09, 5.38, 19.46], [5.89, 9.0, 19.46], [3.7, 4.21, 19.46], [8.49, 0.59, 19.46], [2.47, 2.45, 20.49], [2.41, 7.1, 20.43], [7.22, 7.19, 20.39], [7.2, 2.44, 20.4], [3.78, 8.9, 21.2], [8.58, 5.44, 21.52], [0.9, 0.84, 21.26], [5.96, 4.27, 21.58], [5.38, 1.43, 21.56], [4.21, 6.25, 21.91], [0.71, 3.44, 21.96], [8.93, 8.29, 21.65], [6.28, 8.52, 22.23], [8.05, 1.21, 22.34], [3.46, 3.78, 22.54], [1.49, 5.92, 22.53], [4.79, 9.58, 22.65], [9.54, 0.13, 22.74], [4.92, 4.9, 23.04], [9.59, 4.84, 23.0], [3.26, 1.12, 22.99], [1.52, 8.61, 22.97], [6.29, 6.07, 23.58], [8.17, 3.72, 23.55], [4.11, 8.27, 23.83], [5.55, 3.51, 24.17], [8.95, 6.25, 24.09], [0.69, 1.41, 23.92], [5.72, 0.79, 24.11], [0.92, 4.25, 24.6], [8.64, 8.94, 24.23], [3.92, 5.52, 24.58], [3.16, 2.26, 24.86], [1.74, 7.65, 24.93], [1.24, 6.89, 46.94], [2.19, 0.18, 46.87], [3.16, 7.85, 44.73], [0.27, 8.8, 44.72], [1.24, 6.89, 44.73], [1.23, 6.88, 42.49], [2.2, 0.18, 42.48], [3.15, 7.85, 40.25], [0.28, 8.81, 40.25], [1.24, 6.89, 40.25], [1.24, 6.89, 38.0], [2.2, 0.18, 38.0], [3.15, 7.85, 35.75], [0.28, 8.81, 35.75], [1.24, 6.89, 35.75], [1.24, 6.89, 33.5], [2.2, 0.18, 33.5], [3.15, 7.85, 31.25], [0.28, 8.81, 31.25], [1.24, 6.89, 31.25], [1.16, 6.73, 29.03], [2.15, 0.21, 28.97], [3.32, 7.83, 27.35], [0.15, 8.98, 27.08], [1.31, 6.97, 26.8], [3.15, 3.06, 46.94], [4.11, 5.93, 46.87], [5.07, 4.01, 44.73], [2.18, 4.97, 44.72], [3.16, 3.06, 44.73], [3.15, 3.05, 42.49], [4.11, 5.94, 42.48], [5.07, 4.01, 40.25], [2.2, 4.97, 40.25], [3.15, 3.06, 40.25], [3.15, 3.06, 38.0], [4.11, 5.93, 38.0], [5.07, 4.01, 35.75], [2.2, 4.97, 35.75], [3.15, 3.06, 35.75], [3.15, 3.06, 33.5], [4.11, 5.93, 33.5], [5.07, 4.01, 31.25], [2.2, 4.97, 31.25], [3.15, 3.06, 31.25], [3.01, 3.1, 29.03], [4.02, 5.79, 29.01], [5.09, 4.0, 26.93], [2.34, 5.03, 26.29], [3.1, 2.98, 26.77], [6.99, 4.97, 46.94], [7.95, 7.85, 46.87], [8.91, 5.93, 44.73], [6.02, 6.88, 44.72], [6.99, 4.97, 44.73], [6.98, 4.97, 42.49], [7.95, 7.85, 42.48], [8.91, 5.93, 40.25], [6.03, 6.89, 40.25], [6.99, 4.97, 40.25], [6.99, 4.97, 38.0], [7.95, 7.85, 38.0], [8.91, 5.93, 35.75], [6.03, 6.89, 35.75], [6.99, 4.97, 35.75], [6.99, 4.97, 33.5], [7.95, 7.85, 33.5], [8.91, 5.93, 31.25], [6.03, 6.89, 31.25], [6.99, 4.97, 31.25], [7.09, 5.02, 28.91], [8.14, 7.8, 29.12], [8.89, 5.98, 26.46], [5.9, 6.8, 25.84], [6.97, 5.01, 26.67], [8.91, 1.14, 46.94], [0.28, 4.02, 46.87], [1.24, 2.1, 44.73], [7.94, 3.05, 44.72], [8.91, 1.14, 44.73], [8.9, 1.13, 42.49], [0.28, 4.02, 42.48], [1.24, 2.1, 40.25], [7.95, 3.06, 40.25], [8.91, 1.14, 40.25], [8.91, 1.14, 38.0], [0.28, 4.01, 38.0], [1.24, 2.1, 35.75], [7.95, 3.06, 35.75], [8.91, 1.14, 35.75], [8.91, 1.14, 33.5], [0.28, 4.01, 33.5], [1.24, 2.1, 31.25], [7.95, 3.06, 31.25], [8.91, 1.14, 31.25], [8.58, 1.4, 28.94], [0.33, 4.05, 28.99], [0.91, 2.35, 26.64], [7.66, 3.09, 25.73], [8.63, 1.28, 26.73], [5.07, 8.81, 46.94], [6.03, 2.1, 46.87], [6.99, 0.18, 44.73], [4.1, 1.13, 44.72], [5.07, 8.81, 44.73], [5.07, 8.8, 42.49], [6.03, 2.1, 42.48], [6.99, 0.18, 40.25], [4.11, 1.14, 40.25], [5.07, 8.81, 40.25], [5.07, 8.81, 38.0], [6.03, 2.1, 38.0], [6.99, 0.18, 35.75], [4.11, 1.14, 35.75], [5.07, 8.81, 35.75], [5.07, 8.81, 33.5], [6.03, 2.1, 33.5], [6.99, 0.18, 31.25], [4.11, 1.14, 31.25], [5.07, 8.81, 31.25], [5.59, 8.69, 28.98], [5.87, 2.17, 29.13], [6.98, 0.09, 25.9], [4.22, 1.01, 27.19], [5.22, 8.69, 26.82]], "largest_force_eV_per_A": 0.032}, "notes_on_the_results": {"warnings": ["AgSbF₆'s bare levels, and so the dipole, are those of its partly filled plane, and may be far from a real surface's. So may the line-up, where the crystals hardly bond.", "In r²SCAN's narrower gaps the two crystals' bands overlap, so charge that passes between them may make the offsets too small.", "AgSbF₆ relaxed to a volume 6% under that of the measured structure from which it started."]}, "run_times": ["structure search with the learned potential PET-MAD and D3 (253 atoms): 914 s on 16 vCPUs (Intel Xeon).", "r²SCAN+rVV10 potentials and edges of a bulk crystal in our DFT code, 2 runs (5 to 32 atoms): 4 to 9 s each on 16 vCPUs (AMD EPYC).", "HSE06 band edges of a bulk crystal in our DFT code (32 atoms): 10 s on 60 vCPUs (AMD EPYC).", "HSE06 band edges of a bulk crystal in our DFT code (5 atoms): 7 s on 16 vCPUs (AMD EPYC).", "r²SCAN+rVV10 relaxation of a slab in our DFT code, 5 runs (125 to 253 atoms): 51 to 1,900 s each on 16 vCPUs (Intel Xeon).", "r²SCAN+rVV10 single point of a slab in our DFT code, 5 runs (125 to 253 atoms): 39 to 586 s each on 16 vCPUs (AMD EPYC, Intel Xeon)."]}